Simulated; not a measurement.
{"property": "hyperfine couplings of a paramagnetic defect, as ESR and ENDOR would see them", "host": "wurtzite ZnO", "formula": "ZnO", "defect": "Tc on a site of Zn", "symbol": "Tc_Zn", "charge": 1, "spin_S": "2", "method": "Every coupling is calculated by DFT, and not measured, in the plane-wave PAW program VASP 6.6.1 (a patched build), with the tensors as in Szász, Hornos, Marsman and Gali (Phys. Rev. B 88, 075202). Each is under its method's name: the screened hybrid HSE06; DD-PBE0, an unscreened hybrid with a share of 1/ε∞ = 0.229 of exact exchange (with ε∞ from r²SCAN in our DFT code); the meta-GGA r²SCAN; or the GGA PBEsol. With less exact exchange a trapped carrier tends to spread further. The cell has 140 sites, on r²SCAN's lattice from our DFT code, with one mean-value k-point, a cutoff of 400 eV and the PAW files O, Tc_sv_GW and Zn_GW. The starting structure and the spin came from an earlier search over sites, shapes and spins, in r²SCAN and HSE06 in our DFT code. HSE06 relaxed it at that spin, aiming at forces under 0.05 eV/Å. Each method was then made self-consistent at that one structure and spin, from HSE06's orbitals. To show the one k-point's error, which is probably smaller in the hybrids, PBEsol was also run on a 2×2×2 Monkhorst–Pack mesh. The contact term includes VASP's perturbative term for the core's polarisation at O and Tc, which VASP finds with a GGA's potential in every method. It leaves out the frozen core's polarisation at Zn. No zero-field splitting is given, since this method can't give one for spins on heavier atoms or on separate anions. The calculation is scalar-relativistic, with no spin–orbit coupling, and so has no g shift and no orbital term. It has no vibrations either. Nuclear spins, moments and abundances are from EasySpin's table, after Stone (IAEA INDC(NDS)-0658 and 0650). For Zn the quadrupole moment is from Stone's later table (INDC(NDS)-0833).", "lab_check": "For transition-metal guests' own nuclei, the method missed its check against 28 measured couplings: HSE06's median error in a coupling's size was 39%, with 8 within 30%. DD-PBE0's was 39%, r²SCAN's 51% and PBEsol's 48%. Even the 16 d³ and d⁵ ions of V to Fe, which have little orbital moment, were all too small in size in HSE06, by 30 to 57%. The 5 d⁷ and d⁸ ions of Co, Ni and Cu, whose orbital term is left out, were all too large, by 15 to 216%. For nuclei other than transition-metal guests' own, the method passed its check against 73 measured couplings of 45 centres: HSE06's median error in a coupling's size was 7%, with 65 within 30%. DD-PBE0's was 7%, r²SCAN's 10% and PBEsol's 19%. HSE06's median error in 16 measured quadrupole couplings' sizes was 8%, and 58 of 71 centres had the point group of their source's model. Signs weren't checked, and many of the measured values were read from abstracts or from others' tables. Another 8 measured centres have no finished calculation.", "known_error": "In tests in HSE06 on a few centres, the largest coupling of the atom with the most spin changed by up to 7% in a cell twice as large (5 centres, in SiC, AlN, Si₃N₄ and HfO₂), by up to 3% with a higher cutoff and finer grids (9 centres), and by under 1% when relaxed further (10). In the first two of those tests, weaker couplings changed by up to 11% and 6%. All of those were at the Γ point. For five more centres in smaller cells of InGaZnO₄, In₂O₃ and ZnO, three of them at a mean-value point, the higher cutoff and finer grids changed none by over 4%. In narrower gaps the spin reaches further, and the errors are larger: for Se⁺ in Si, in PBEsol, 512 sites on a mesh changed the nearest Si's coupling by about 20%, and a weaker one by over a factor of two. Each PAW file was tested on a few small radicals or free ions, against all-electron X2C in PySCF in the same functional, with the coupling's operator by our own code. Each isotope below has VASP's error in a for the worst test with s-like spin, and for the worst with pure p or d spin, whose a comes from polarisation alone, where there was such a test. Those errors are percentages of the all-electron HSE06 value, and a positive one lies on the side away from zero. With p or d spin, much of r²SCAN's and PBEsol's difference from HSE06 in a is this error in the core's treatment, so b and the atoms' spins compare the functionals more fairly. The field gradients weren't tested in that way. Quadrupole couplings of B, Zn, Ga, Ge and In may be somewhat off. Searching 47 defects again, with three times the random moves, found a state that was over 0.1 eV lower at 5 of their 154 stable charges (3%), all in oxides.", "definitions": "Couplings are for H = S·A·I, with the state's whole spin S, and include the sign of the isotope's magnetic moment. The isotropic part a is the contact term. The axial part b is half of the dipolar principal value of largest size, so an axial tensor has a + 2b along its axis and a − b across it. At g = 2, 28.0 MHz splits a line by 1 mT. Vzz is the electric field gradient's principal value of largest size, and η is |Vxx − Vyy|/|Vzz|. In the methods other than HSE06, b and Vzz are from the principal values whose axes lie nearest to HSE06's. An atom's spin is the net spin, in electrons, of all the space that is nearer to it than to any other atom, so a vacancy's is shared among its neighbours. The parts by angular momentum are those within its PAW sphere, which misses much of a diffuse orbital and can take in some of a neighbour's. Places are in Å from the defect's middle. They and the axes are in the Cartesian frame of the primitive cell below. A small v is a vacancy.", "notes": ["Another state, with S = 0, was relaxed too, and in HSE06 lies 0.26 eV above this one.", "In PBEsol on the mesh a level is partly filled, or a filled one lies above an empty one, so there the state isn't a gapped ground state at this spin.", "Spin lies in the d shell of Tc. Except in high-spin d⁵ and octahedral d³, the missing orbital term can change its couplings by up to a factor of three, or even their sign."], "structure_in_HSE06": {"in_words": "One Tc lies 0.34 Å from a 4-fold site of Zn, with 5 O at 2.05 to 2.19 Å. Of the host's other atoms, these have drawn apart: Zn–O from 1.98 to 3.21 Å.", "atoms_as_element_x_y_z_spin": ["Tc 0.00 0.00 0.00 3.25", "O -1.65 1.18 -0.25 0.15", "O 0.19 -2.02 -0.25 0.15", "O 0.08 0.05 2.05 0.10", "O 0.07 0.04 -2.10 0.05", "O 1.88 1.09 -0.25 0.16"]}, "spin_on_all_atoms_by_element": {"HSE06": {"O": 0.65, "Tc": 3.25, "Zn": 0.09}, "DD-PBE0": {"O": 0.66, "Tc": 3.24, "Zn": 0.1}, "r²SCAN": {"O": 0.7, "Tc": 3.17, "Zn": 0.13}, "PBEsol": {"O": 0.83, "Tc": 2.94, "Zn": 0.23}, "PBEsol on the mesh": {"O": 0.85, "Tc": 2.9, "Zn": 0.25}}, "isotopes": {"⁹⁹Tc": {"I": "9/2", "γ/2π_MHz/T": 9.629, "Q_barn": -0.129, "natural_abundance_percent": 0.0, "tests_on_radicals": {"with pure d spin": {"all_electron_a_in_HSE06_MHz": -621, "VASP's_error_percent": {"HSE06": 1, "r²SCAN": 2, "PBEsol": 0}}}}, "¹⁷O": {"I": "5/2", "γ/2π_MHz/T": -5.774, "Q_barn": -0.0256, "natural_abundance_percent": 0.038, "tests_on_radicals": {"with s-like spin": {"all_electron_a_in_HSE06_MHz": -275, "VASP's_error_percent": {"HSE06": 3, "r²SCAN": 15, "PBEsol": 6}}, "with pure p spin": {"all_electron_a_in_HSE06_MHz": -58.8, "VASP's_error_percent": {"HSE06": 5, "r²SCAN": 69, "PBEsol": 19}}, "VASP's_error_in_b_in_HSE06_percent": 2}}, "⁶⁷Zn": {"I": "5/2", "γ/2π_MHz/T": 2.669, "Q_barn": 0.122, "natural_abundance_percent": 4.1, "tests_on_radicals": {"with s-like spin": {"all_electron_a_in_HSE06_MHz": 577, "VASP's_error_percent": {"HSE06": -2, "r²SCAN": -1, "PBEsol": 0}}, "VASP's_error_in_b_in_HSE06_percent": 3}}}, "about_the_shells": "No symmetry was imposed on the runs. The approximate point group has those of the crystal's operations that keep the nearby atoms within 0.07 Å (0.2 Å in a flexible network, if its bonds match), and the main spins and their couplings within 15%, in HSE06 or on a mesh if one was run. Spins and tensors are averaged over it, since the supercell and its k-point often have less symmetry than the defect. Where they split like nuclei by more than that, the group found is too low. A shell is the nuclei of one element that lie about as far from the defect's middle and whose principal values match within about 5% of the largest, by symmetry or by chance. Its values are their mean, and its place, neighbours and axis are those of one of them. Only the defect's own atoms, those with the most spin and the most strongly coupled are given, and none that lies nearly as close to the defect's image in the next cell. The values are for one frozen structure, whose spin can be gathered on fewer atoms than ESR finds. A real centre that hops or tunnels between like distortions shows their average, and one on another of the host's sites may differ.", "approximate_point_group": "Cs", "shells": [{"nucleus": "⁹⁹Tc", "count": 1, "role": "the defect's own and the one with the most spin in HSE06", "place_Å": "0.00 0.00 0.00", "neighbours": "5 O at 2.05 to 2.19 Å", "spin_on_each_atom": {"HSE06": 3.255, "DD-PBE0": 3.243, "r²SCAN": 3.168, "PBEsol": 2.936, "PBEsol on the mesh": 2.9}, "spin_in_its_sphere_in_HSE06": {"s": 0.016, "p": 0.027, "d": 2.915, "f": 0.002}, "isotropic_a_MHz": {"HSE06": -285, "DD-PBE0": -290, "r²SCAN": -274, "PBEsol": -141, "PBEsol on the mesh": -143}, "core's_part_of_a_in_HSE06_MHz": -73.9, "axial_b_MHz": {"HSE06": -31.9, "DD-PBE0": -31.7, "r²SCAN": -28.9, "PBEsol": -24.8, "PBEsol on the mesh": -23.5}, "principal_values_in_HSE06_MHz": [-349, -269, -238], "axis_of_b_in_HSE06": "0.00 0.00 1.00", "quadrupole_coupling_eQVzz/h_MHz": {"HSE06": -24.3, "DD-PBE0": -24.1, "r²SCAN": -21.4, "PBEsol": -12.4, "PBEsol on the mesh": -11.7}, "η_in_HSE06": 0.45}, {"nucleus": "¹⁷O", "count": 1, "place_Å": "1.88 1.09 -0.25", "from_the_nearest_atom_with_the_most_spin_Å": 2.19, "neighbours": "3 Zn at 1.95 to 1.98 Å and 1 Tc at 2.19 Å", "spin_on_each_atom": {"HSE06": 0.158, "DD-PBE0": 0.159, "r²SCAN": 0.162, "PBEsol": 0.156, "PBEsol on the mesh": 0.149}, "spin_in_its_sphere_in_HSE06": {"s": 0.01, "p": 0.095}, "isotropic_a_MHz": {"HSE06": -21.0, "DD-PBE0": -21.1, "r²SCAN": -25.9, "PBEsol": -22.9, "PBEsol on the mesh": -21.1}, "core's_part_of_a_in_HSE06_MHz": 3.93, "axial_b_MHz": {"HSE06": -2.21, "DD-PBE0": -2.22, "r²SCAN": -2.24, "PBEsol": -1.52, "PBEsol on the mesh": -1.18}, "principal_values_in_HSE06_MHz": [-25.4, -20.1, -17.5], "axis_of_b_in_HSE06": "0.86 0.50 -0.08", "quadrupole_coupling_eQVzz/h_MHz": {"HSE06": -0.9, "DD-PBE0": -0.91, "r²SCAN": -0.88, "PBEsol": -0.59, "PBEsol on the mesh": -0.41}, "η_in_HSE06": 0.42}, {"nucleus": "¹⁷O", "count": 2, "place_Å": "-1.65 1.18 -0.25", "from_the_nearest_atom_with_the_most_spin_Å": 2.05, "neighbours": "3 Zn at 1.95 to 2.03 Å and 1 Tc at 2.05 Å", "spin_on_each_atom": {"HSE06": 0.153, "DD-PBE0": 0.154, "r²SCAN": 0.157, "PBEsol": 0.161, "PBEsol on the mesh": 0.161}, "spin_in_its_sphere_in_HSE06": {"s": 0.004, "p": 0.082}, "isotropic_a_MHz": {"HSE06": -8.58, "DD-PBE0": -8.51, "r²SCAN": -12.2, "PBEsol": -7.75, "PBEsol on the mesh": -7.99}, "core's_part_of_a_in_HSE06_MHz": 3.67, "axial_b_MHz": {"HSE06": 1.18, "DD-PBE0": 1.18, "r²SCAN": 1.22, "PBEsol": 1.25, "PBEsol on the mesh": 1.31}, "principal_values_in_HSE06_MHz": [-10.9, -8.64, -6.21], "quadrupole_coupling_eQVzz/h_MHz": {"HSE06": 0.92, "DD-PBE0": 0.91, "r²SCAN": 0.96, "PBEsol": 1.12, "PBEsol on the mesh": 1.15}, "η_in_HSE06": 0.09}, {"nucleus": "⁶⁷Zn", "count": 2, "place_Å": "0.14 -1.94 -2.28", "from_the_nearest_atom_with_the_most_spin_Å": 2.99, "neighbours": "4 O at 1.93 to 2.03 Å", "spin_on_each_atom": {"HSE06": 0.006, "DD-PBE0": 0.006, "r²SCAN": 0.007, "PBEsol": 0.012, "PBEsol on the mesh": 0.012}, "spin_in_its_sphere_in_HSE06": {"s": 0.003, "p": -0.001, "d": 0.003}, "isotropic_a_MHz": {"HSE06": 3.65, "DD-PBE0": 3.79, "r²SCAN": 4.51, "PBEsol": 5.96, "PBEsol on the mesh": 6.24}, "axial_b_MHz": {"HSE06": 0.14, "DD-PBE0": 0.14, "r²SCAN": 0.12, "PBEsol": 0.12, "PBEsol on the mesh": 0.12}, "principal_values_in_HSE06_MHz": [3.93, 3.6, 3.42], "axis_of_b_in_HSE06": "-0.08 0.66 0.75", "quadrupole_coupling_eQVzz/h_MHz": {"HSE06": 17.8, "DD-PBE0": 17.8, "r²SCAN": 17.5, "PBEsol": 17.7, "PBEsol on the mesh": 17.8}, "η_in_HSE06": 0.19}, {"nucleus": "¹⁷O", "count": 1, "place_Å": "0.08 0.05 2.05", "from_the_nearest_atom_with_the_most_spin_Å": 2.05, "neighbours": "3 Zn at 2.02 to 2.04 Å and 1 Tc at 2.05 Å", "spin_on_each_atom": {"HSE06": 0.101, "DD-PBE0": 0.102, "r²SCAN": 0.107, "PBEsol": 0.124, "PBEsol on the mesh": 0.125}, "spin_in_its_sphere_in_HSE06": {"p": 0.041}, "isotropic_a_MHz": {"HSE06": -0.52, "DD-PBE0": -0.52, "r²SCAN": -3.76, "PBEsol": -0.62, "PBEsol on the mesh": -1.09}, "core's_part_of_a_in_HSE06_MHz": 1.96, "axial_b_MHz": {"HSE06": 2.16, "DD-PBE0": 2.15, "r²SCAN": 2.1, "PBEsol": 2.22, "PBEsol on the mesh": 2.29}, "principal_values_in_HSE06_MHz": [3.8, -2.88, -2.49], "axis_of_b_in_HSE06": "0.17 0.10 0.98", "quadrupole_coupling_eQVzz/h_MHz": {"HSE06": -1.43, "DD-PBE0": -1.38, "r²SCAN": -1.27, "PBEsol": -1.07, "PBEsol on the mesh": -1.1}, "η_in_HSE06": 0.2}, {"nucleus": "⁶⁷Zn", "count": 1, "place_Å": "1.81 1.05 -2.23", "from_the_nearest_atom_with_the_most_spin_Å": 3.06, "neighbours": "4 O at 1.95 to 2.01 Å", "spin_on_each_atom": {"HSE06": 0.005, "DD-PBE0": 0.005, "r²SCAN": 0.007, "PBEsol": 0.011, "PBEsol on the mesh": 0.011}, "spin_in_its_sphere_in_HSE06": {"s": 0.003, "d": 0.002}, "isotropic_a_MHz": {"HSE06": 3.33, "DD-PBE0": 3.48, "r²SCAN": 4.39, "PBEsol": 6.33, "PBEsol on the mesh": 6.25}, "axial_b_MHz": {"HSE06": 0.14, "DD-PBE0": 0.14, "r²SCAN": 0.12, "PBEsol": 0.12, "PBEsol on the mesh": 0.13}, "principal_values_in_HSE06_MHz": [3.62, 3.26, 3.13], "axis_of_b_in_HSE06": "0.68 0.39 -0.62", "quadrupole_coupling_eQVzz/h_MHz": {"HSE06": 14.1, "DD-PBE0": 14.1, "r²SCAN": 13.8, "PBEsol": 14.0, "PBEsol on the mesh": 14.1}, "η_in_HSE06": 0.09}, {"nucleus": "¹⁷O", "count": 1, "place_Å": "0.07 0.04 -2.10", "from_the_nearest_atom_with_the_most_spin_Å": 2.1, "neighbours": "3 Zn at 1.99 to 2.01 Å and 1 Tc at 2.10 Å", "spin_on_each_atom": {"HSE06": 0.048, "DD-PBE0": 0.049, "r²SCAN": 0.05, "PBEsol": 0.059, "PBEsol on the mesh": 0.061}, "spin_in_its_sphere_in_HSE06": {"p": 0.009}, "isotropic_a_MHz": {"HSE06": 0.37, "DD-PBE0": 0.33, "r²SCAN": -1.34, "PBEsol": -0.3, "PBEsol on the mesh": -0.81}, "core's_part_of_a_in_HSE06_MHz": 0.46, "axial_b_MHz": {"HSE06": 1.47, "DD-PBE0": 1.45, "r²SCAN": 1.36, "PBEsol": 1.42, "PBEsol on the mesh": 1.44}, "principal_values_in_HSE06_MHz": [3.31, -1.63, -0.58], "axis_of_b_in_HSE06": "-0.19 -0.11 0.98", "quadrupole_coupling_eQVzz/h_MHz": {"HSE06": -0.64, "DD-PBE0": -0.6, "r²SCAN": -0.53, "PBEsol": -0.39, "PBEsol on the mesh": -0.45}, "η_in_HSE06": 0.78}, {"nucleus": "⁶⁷Zn", "count": 2, "place_Å": "-1.52 3.03 0.37", "from_the_nearest_atom_with_the_most_spin_Å": 3.41, "neighbours": "4 O at 1.95 to 1.96 Å", "spin_on_each_atom": {"HSE06": 0.01, "DD-PBE0": 0.01, "r²SCAN": 0.012, "PBEsol": 0.017, "PBEsol on the mesh": 0.017}, "spin_in_its_sphere_in_HSE06": {"s": 0.003, "p": 0.003, "d": 0.004}, "isotropic_a_MHz": {"HSE06": 2.82, "DD-PBE0": 2.95, "r²SCAN": 4.14, "PBEsol": 5.89, "PBEsol on the mesh": 5.55}, "axial_b_MHz": {"HSE06": 0.24, "DD-PBE0": 0.25, "r²SCAN": 0.27, "PBEsol": 0.29, "PBEsol on the mesh": 0.3}, "principal_values_in_HSE06_MHz": [3.3, 2.73, 2.42], "axis_of_b_in_HSE06": "0.01 0.95 0.31", "quadrupole_coupling_eQVzz/h_MHz": {"HSE06": 5.2, "DD-PBE0": 5.21, "r²SCAN": 5.28, "PBEsol": 6.0, "PBEsol on the mesh": 6.08}, "η_in_HSE06": 0.47}], "agreement_between_methods": {"about": "Each is against HSE06. The overlap is 1 − Σ|s − s′|/Σ(|s| + |s′|) over all atoms, and is 1 where their spins are the same. The counts and the mean are over the shells above that have a principal value of 5 MHz or more in HSE06, and the mean is of the changes' sizes, in the principal value whose axis lies nearest to that of HSE06's largest. DD-PBE0 has nearly HSE06's share of exact exchange in this host, so their agreement is little test.", "DD-PBE0": {"overlap_of_the_atoms'_spins": 1.0, "shells_with_the_same_sign_of_a": "3 of 3", "same_strongest_shell": true, "mean_change_in_the_largest_principal_value_percent": 1}, "r²SCAN": {"overlap_of_the_atoms'_spins": 0.98, "shells_with_the_same_sign_of_a": "3 of 3", "same_strongest_shell": true, "mean_change_in_the_largest_principal_value_percent": 20}, "PBEsol": {"overlap_of_the_atoms'_spins": 0.92, "shells_with_the_same_sign_of_a": "3 of 3", "same_strongest_shell": true, "mean_change_in_the_largest_principal_value_percent": 19}}, "host_crystal": {"space_group": "P6_3mc", "primitive_cell_Å": ["3.2354 0.0000 0.0000", "-1.6177 2.8020 0.0000", "0.0000 0.0000 5.2115"], "supercell_matrix": [[2, 4, -1], [1, -3, -1], [-4, -3, -1]], "nearest_image_Å": 12.4}, "run_times": ["a rough start in PBEsol or PBEsol+U, an HSE06 relaxation, and the couplings in HSE06 and then in the three other methods, and in PBEsol on a mesh, in VASP (140 atoms): 30,205 s on 32 vCPUs (AMD EPYC).", "a rough start in PBEsol or PBEsol+U and an HSE06 relaxation of the other state, in VASP (140 atoms): 12,002 s on 32 vCPUs (AMD EPYC)."]}